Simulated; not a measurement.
{"formula": "Cu3MnSe4", "space_group": "I-42m", "property": "electric field gradients and quadrupole couplings", "method": {"name": "r²SCAN", "program": "dft", "known_error": "In our tests on 74 crystals, none a known magnet or with a U, 83 quadrupole couplings lay typically 10% from the measured ones, but small ones can be far off, and in four salts with nearly degenerate d orbitals Fe's Mössbauer splittings were mostly 1.6 to 3 times too large."}, "notes": ["The gradients are for atoms at rest. Vzz is the tensor's principal value of largest size. A coupling is the size of eQVzz/h, for the isotope's tabulated quadrupole moment Q (Stone, IAEA, INDC(NDS)-0833, 2021). A site's number counts its element's sites in the structure's order.", "The gradients are those of the magnetic state, whose order, uneven filling of the orbitals or slight distortion can give a site a gradient or an asymmetry that the structure's symmetry forbids. Where it makes a site's atoms differ, the largest is given. An NQR line leaves out the hyperfine field of that order, which would split it.", "The remaining notes are on the crystal's structure and ground state.", "Without a U, r²SCAN can turn an insulating sulfide or selenide with moments into a metal, as r²SCAN did GaV₄S₈ in our tests, though most such metals had no gap in HSE06 either.", "r²SCAN can give a metal moments that are too large, or that the real one lacks, and can choose the wrong order."], "caution": "Some of these results are doubtful; see the notes after them.", "values": {"sites": {"Cu1": {"Vzz_1e21_V_per_m2": 0.44, "asymmetry": 0.0, "Vzz_axis": "along c", "isotope": "63Cu", "quadrupole_coupling_size_MHz": 2.35, "highest_NQR_line_MHz": 1.17}, "Cu2": {"Vzz_1e21_V_per_m2": -0.25, "asymmetry": 0.0, "Vzz_axis": "along c", "isotope": "63Cu", "quadrupole_coupling_size_MHz": 1.34, "highest_NQR_line_MHz": 0.67}, "Mn": {"Vzz_1e21_V_per_m2": 0.01}, "Se": {"Vzz_1e21_V_per_m2": -0.68, "asymmetry": 0.56}}}, "structure": {"cell": {"a": 5.515, "c": 11.069}, "sites": [["Cu", "2a", 0, 0, 0], ["Cu", "4d", 0, 0.5, 0.25], ["Mn", "2b", 0, 0, 0.5], ["Se", "8i", 0.2533, 0.2533, 0.3732]], "relaxed_in": "r²SCAN", "starting_structure": "a calculated one from the Open Quantum Materials Database"}, "ground_state": {"method": "r²SCAN", "program": "dft", "energy_above_hull_meV_per_atom": 42, "magnetic_order": "ferrimagnetic"}, "notes_on_the_results": {"notes": ["At Cu1, a coarser mesh of k-points changes the gradient by 6%.", "At Cu2, a coarser mesh of k-points changes the gradient by 6%.", "By Löwdin's projections, Cu1's d orbitals hold 9.65 electrons, and dxy + dx²−y² − (dxz + dyz)/2 − dz² is +0.02, with z along the axis of Vzz; Cu2's d orbitals hold 9.65 electrons, and dxy + dx²−y² − (dxz + dyz)/2 − dz² is 0.00, with z along the axis of Vzz. These counts move charge from anions to cations, so they compare only between sites with like neighbours, and to about 0.03 electron. A positive imbalance makes Vzz more positive, but uneven p orbitals, which aren't counted, often outweigh it.", "At Mn and Se, a coarser mesh of k-points may change the gradient by up to a quarter, or by 0.04 × 10²¹ V/m² where it is small.", "At Mn the asymmetry comes out as 0.00, and 55Mn's coupling and highest NQR line as 0.097 and 0.029 MHz. Only Vzz is given as a value, and it shows only that the gradient is near zero, since in a metal so small a one may be mostly the k-mesh's noise.", "The remaining notes are on the crystal's structure and ground state.", "Another structure of this formula, one built by analogy with a form of Cu₃VSe₄, in space group P-43m, lies 10 meV per atom below the crystal."]}, "run_times": {"this_property": ["r²SCAN single point with electric field gradients, 2 runs (8 atoms, spin-polarised): 61 s (1,024 k-points) and 2.5 min (15×15×15 k-mesh) on 16 vCPUs (AMD EPYC).", "r²SCAN single point (8 atoms, 600 k-points, spin-polarised): 2.9 min on 4 vCPUs (AMD EPYC).", "Together these used 68 vCPU-minutes."]}}